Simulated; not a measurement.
{"film": "hydrogenated amorphous silicon nitride (SiN:H) with 20% H", "gas": "CO₂", "method": "Plane-wave PAW DFT in VASP 6.6.1, at Γ, in fixed periodic cells with one neutral molecule or atom of the gas. The learned potential PET-MAD-S 1.6, with D3, proposed the sites and paths, and chose the optimiser's steps. Any structure here was then relaxed on r²SCAN+rVV10's own forces, with a cutoff of 400 eV and VASP's standard PAW datasets for most non-metals. Those settings also gave the vibrations, and leave multiple bonds such as N₂'s about 1% too long. Energies are single points at those structures, with more accurate datasets and a cutoff of 600 eV, in r²SCAN+rVV10, rev-vdW-DF2, PBE0-D3(BJ) and r²SCAN. The last lacks long-range dispersion, and any of them may prefer another site or path than the first's. Spin is assumed to be absent. Energies have no zero-point or thermal term, unless they say so.", "cells": "The film is modelled by 5 periodic cells, with no surface, which were chosen from 12 for a low energy and a wide gap. Each was built from chosen groups, with no dangling bond, by Wooten, Winer and Weaire's bond switching on our own rough springs, at a chosen 2.5 g/cm³, so its chemistry is assumed, and a deposited film has more defects. The learned potential PET-MAD-S 1.6 then relaxed each, with or without a brief anneal, and kept whichever of 40 or more local disturbances lowered it, and r²SCAN+rVV10 relaxed it to zero stress. Relaxing them left one twofold N, in the fourth. This case tried 5 of them, with their atoms relaxed again in VASP.", "check_against_measurements": "This case has no verdict of its own. r²SCAN+rVV10's medians, with zero-point energy, were compared with measurements by marks that were set beforehand. Plain, melt-quenched amorphous SiO₂ passes, against silica glass. For He, Ne, H₂, O₂, Ar and N₂ the barriers to diffusion are off by 0.11 eV (14%) on average, and the permeabilities, at 200 to 1,000 °C, by a factor of 5. With Kr too, the permeabilities' activation energies are off by 0.16 eV (19%). Ar's barriers are too high, and O₂'s and N₂'s too low. SiO₂ of ordinary density that was built by bond switching is too open: its permeabilities are about 30 times too high, and their activation energies just miss their mark of 25%. A looser set of four barriers to diffusion, whose real films may differ from these cells, is off by 44%, and misses its mark of 35%. He's in amorphous ZrSiO₄ is within 1%, and water's is too low by under 10% in SiO₂ and by about a quarter in porous SiCOH, but H₂'s in hydrogenated carbon is six times too high. Against membranes that probably have pores or defects, with no mark, the activation energies of He and H₂ in SiC:H are six to eight times too high, and in the most methylated SiCOH, He's is about 20% too high and CO₂'s a third of the measured one. So a deposited film may pass a gas far more easily than these cells do.", "known_errors": "These are of the barrier to permeation in r²SCAN+rVV10, with percentages of the values' mean size. A case's cells scatter by 0.42 eV (37%) on average, as a standard deviation, so a median of five is itself rough. In cells of 22 films, nearly all of light elements, eight k-points or single points in a second code (our DFT code) each moved it by under 0.01 eV (under 1%) on average. Relaxing at the final settings moved it by 0.02 eV (1%), mostly through one cell that fell by a fifth. In the learned potential, eight copies of the cell with one molecule lowered it by 0.04 eV (3%) on average, and by up to 0.12 eV, in the 20 that converged. A harder search from another seed gave the same value, to 0.03 eV, in 24 of 28 cells, a lower one in two, a higher one in one, and no path in one. ", "film_alone": {"atoms_in_a_cell": {"Si": 44, "N": 62, "H": 26}, "density_g_per_cm3": 2.52, "median_gap_at_Γ_eV": {"r²SCAN+rVV10": 4.0, "rev-vdW-DF2": 3.49, "PBE0-D3(BJ)": 5.73, "r²SCAN": 4.16}}, "definitions": "A cell's path is the lowest that was found on which the gas can go on without end, in any one direction, through the periodic film. A window is a narrow place between two voids, and a top is a maximum of the energy along a path. The barrier to permeation is the highest top's energy minus the free gas's, and is negative where the whole path lies below that. The barrier to diffusion is that top's energy minus the cell's lowest site's, for a gas that has come to equilibrium among the sites. The gas has to stay whole, with no new covalent bond, though it may bind to a metal's ion, and H₂O, NH₃, HF and H₂ to any cation. Nothing here includes pinholes, cracks, grain boundaries, pores wider than a cell or transport after a reaction, any of which can carry far more in a real film.", "cells_with_a_value": 0, "doubts": ["Some of these results are doubtful; see the notes after them."], "notes_on_the_results": {"doubts": ["The gas broke up or bonded to the film in 244 of the learned potential's 676 relaxations to a site. Those runs are left out. Many starts force it into tight places, so that share isn't a likelihood. Such a reaction could hold it more tightly, or carry it through in another form. A path also has to go round any hop in which it reacts, which can make the barrier far higher.", "There is no value in cells 1, 2, 3, 4 and 5. The learned potential found no endless path on which the gas that it was shown stays whole, so DFT had none to try."]}, "run_times": ["r²SCAN+rVV10 relaxation and vibrations of the free gas, in VASP (3 atoms): 608 s on 16 vCPUs (Intel Xeon).", "single points in r²SCAN+rVV10, then rev-vdW-DF2, then r²SCAN, then PBE0-D3(BJ), in VASP, 11 runs (3 to 135 atoms): 222 to 2,034 s each on 16 vCPUs (AMD EPYC, Intel Xeon).", "r²SCAN+rVV10 relaxation of the film alone, in VASP, 5 runs (132 atoms): 137 to 334 s each on 16 vCPUs (AMD EPYC, Intel Xeon).", "the search for sites and paths with the learned potential PET-MAD-S 1.6, 5 runs (135 atoms): 1,525 to 1,845 s each on 16 vCPUs (AMD EPYC, Intel Xeon).", "r²SCAN+rVV10 relaxation of the gas at a site, in VASP, 14 runs (135 atoms): 173 to 809 s each on 16 vCPUs (AMD EPYC, Intel Xeon).", "single points in r²SCAN+rVV10, in VASP, 5 runs (132 atoms): 198 to 354 s each on 16 vCPUs (AMD EPYC, Intel Xeon).", "r²SCAN+rVV10 vibrations of the gas in the held film, in VASP, 5 runs (135 atoms): 798 to 1,364 s each on 16 vCPUs (AMD EPYC, Intel Xeon)."]}